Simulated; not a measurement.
{"formula": "La3AlC3", "space_group": "Pmma", "property": "orbital make-up of the electronic states", "method": {"name": "r²SCAN+rVV10, with Löwdin's projections of the states", "program": "our DFT code", "known_error": "In our tests on 61 crystals, our DFT code and VASP agreed within 0.05 eV on a centre and 1 point on a share nine times in ten, but another choice of orbitals often changes a share by 10 to 60% of itself, and typically moves a centre by 0.1 eV, or by 0.3 for an early metal's d and 0.7 for a metal's p."}, "notes": ["Our DFT code projects the states on free atoms' orbitals, made orthogonal by Löwdin's method, and our own script averages over energy, so counts and shares are approximate.", "A shell's centre is the mean energy of the middle 80% of its filled states, over all its element's atoms, and its marks are the means around their 10% and 90% points. Its count includes its share of the bonds, so a formally empty shell has one too.", "Energies are from the Fermi level, and states are counted down to −12 eV, or −17 for La 5d, Al 3p and C 2p. A shell may have gaps between its marks, so its centre is a mean and needn't be a level. Weight in a distant band can pull a mark far out, and the centre too.", "Densities of states are of both spins, and are converged to about 5%, except beside narrow peaks and in dips. Those at the Fermi level are averaged over about 0.1 eV, so beside a steep edge they take in its tail.", "The rest of the states lies in shells that aren't named, such as most elements' outer s, or in no orbital, as between the atoms. Most metals' empty p shells aren't projected on, so their neighbours' counts and shares take in part of that weight.", "The d shell of La is wide enough to take in part of the neighbours' states, so its weight in the filled states and at the Fermi level can be too high.", "The f shell of La is empty in the free atom, so its count is mixed in from other states, and its weight in the filled states and at the Fermi level depends much on the projection."], "values": {"filled_shells": {"La 5d": {"electrons_per_atom": 2.0, "centre_eV": -2.39, "lower_mark_eV": -7.6, "upper_mark_eV": -0.3}, "La 4f": {"electrons_per_atom": 0.2, "centre_eV": -2.03, "lower_mark_eV": -5.8, "upper_mark_eV": -0.2}, "Al 3p": {"electrons_per_atom": 2.0, "centre_eV": -1.83, "lower_mark_eV": -7.9, "upper_mark_eV": -0.3}, "C 2p": {"electrons_per_atom": 3.1, "centre_eV": -3.47, "lower_mark_eV": -8.9, "upper_mark_eV": -1.1}}, "states_at_the_fermi_level_per_eV_per_atom": 0.48, "mean_states_per_eV_per_atom_in_ranges_from_the_fermi_level": {"−1.5 to 0 eV": 0.5, "−0.3 to 0 eV": 0.59, "0 to 0.3 eV": 0.37, "0 to 1.5 eV": 0.47}, "shares_at_the_fermi_level_percent": {"La 5d": 55, "C 2p": 17, "Al 3p": 13, "La 4f": 6, "the rest": 8}, "states_at_the_fermi_level_per_eV_per_atom_of_its_element": {"La 5d": 0.62, "La 4f": 0.07, "Al 3p": 0.44, "C 2p": 0.19}}, "structure": {"cell": {"a": 7.641, "b": 3.836, "c": 10.374}, "sites": [["La", "2e", 0.25, 0, 0.0384], ["La", "4j", 0.0097, 0.5, 0.307], ["Al", "2e", 0.25, 0, 0.4854], ["C", "2e", 0.25, 0, 0.2909], ["C", "4j", 0.0058, 0.5, 0.9371]], "relaxed_in": "r²SCAN+rVV10", "starting_structure": "a calculated one, made by putting other elements into a structure from the Materials Project or the Crystallography Open Database and relaxing it with the learned potential PET-OMat"}, "ground_state": {"method": "r²SCAN+rVV10", "program": "our DFT code", "energy_above_hull_meV_per_atom": 0, "magnetic_order": "none"}, "notes_on_the_results": {"notes": ["Within 1.5 eV of the Fermi level the density of states, per eV and atom and averaged over about 0.1 eV, is highest (0.83) at −1.40 eV. It stays above half of that from −2.43 to −1.18 eV, which reaches beyond those 1.5 eV. Within 1.5 eV of the Fermi level it is lowest (0.24) at −1.05 eV."]}, "run_times": {"this_property": ["Our DFT code, r²SCAN+rVV10 single point with density of states (14 atoms, 180 k-points, 1,071-point k-mesh for the density of states): 35 s on 16 vCPUs (AMD EPYC)."]}}